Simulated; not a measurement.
{"series": "Core levels of the products of the adsorption of Sn(NMe2)4 on hydroxylated amorphous oxides", "what_changes": "the oxide", "about": "These values are gathered from the members' own records, and the series may have further members that aren't given here. A pair of members is compared in the methods that have both. The methods disagree on it if two put it in opposite orders, each by more than any stated margin, and it's otherwise too close to tell if one is within that margin. Signs are counted likewise. A percentage is null where the mean size is within the margin. Agreement between methods doesn't show that they're right.", "quantities": [{"quantity": "Sn 3d5/2 binding energy from the clean face's vacuum level, in eV", "methods_and_checks": ["Plane-wave PAW DFT in VASP 6.6.1, as the difference of total energies with and without a core hole, corrected on a surface for the hole's periodic images. Each functional takes the same structure, which r²SCAN+rVV10 in our DFT code relaxed, mostly from a learned potential's proposal. Each element's binding energies are tied to one measured line, so the functionals' agreement on their size shows little, and it's their changes between members that test them. The runs have a frozen core, and on our test molecules r²SCAN's 2p shifts of Al, Si, P and S were on average 6 to 7% larger than all-electron PySCF's, by up to 0.6 eV, and some metals' were off by as large a share or more. A small shift whose initial- and final-state parts nearly cancel can be off by a larger one. A member with unlike atoms of an element gives the sort that its note names. Unless the quantity names an element, that atom can be of another element from one member to the next, as the one that binds comes first. Outside metals each face has its own zero, its vacuum level, so a change of binding energy between faces includes that of their potentials, and spectra wouldn't show it as it stands. Members can differ in their site and coverage, and their own records have the known errors."], "members": [{"member": "amorphous SiO₂ with 4.1 OH per nm²", "note": "3d5/2 of Sn in C8H25N4Sn, bonded to 4 N, and to O of the surface; its sort is unchecked against measurements", "r²SCAN": 492.1, "HSE06": 492.26, "PBEsol": 491.85}, {"member": "amorphous InGaZnO₄ with 6.9 OH per nm²", "note": "3d5/2 of Sn in C8H25N4Sn, bonded to 4 N, and to O of the surface; its sort is unchecked against measurements", "r²SCAN": 491.93, "HSE06": 492.13, "PBEsol": 491.63}, {"member": "amorphous HfO₂ with 6.7 OH per nm²", "note": "3d5/2 of Sn in C8H25N4Sn, bonded to 4 N, and to 2 O of the surface; its sort is unchecked against measurements", "r²SCAN": 491.13, "HSE06": 491.31, "PBEsol": 490.86}], "agreement": {"margin": 0.1, "all methods": {"on_each_member's_sign": {"agree": 3, "disagree": 0}, "on_each_pair's_order": {"agree": 3, "disagree": 0}}, "HSE06 against r²SCAN": {"on_each_member's_sign": {"agree": 3, "disagree": 0}, "on_each_pair's_order": {"agree": 3, "disagree": 0}, "mean_difference": 0.18, "mean_absolute_difference_as_percent_of_the_mean_size": 0.0, "mean_absolute_difference_in_changes_between_members_as_percent_of_their_mean_size": 4.1}, "PBEsol against r²SCAN": {"on_each_member's_sign": {"agree": 3, "disagree": 0}, "on_each_pair's_order": {"agree": 3, "disagree": 0}, "mean_difference": -0.273, "mean_absolute_difference_as_percent_of_the_mean_size": 0.1, "mean_absolute_difference_in_changes_between_members_as_percent_of_their_mean_size": 5.2}}}, {"quantity": "shift from free Sn(NMe2)4's Sn bonded to 4 N, in eV", "methods_and_checks": ["Plane-wave PAW DFT in VASP 6.6.1, as the difference of total energies with and without a core hole, corrected on a surface for the hole's periodic images. Each functional takes the same structure, which r²SCAN+rVV10 in our DFT code relaxed, mostly from a learned potential's proposal. Each element's binding energies are tied to one measured line, so the functionals' agreement on their size shows little, and it's their changes between members that test them. The runs have a frozen core, and on our test molecules r²SCAN's 2p shifts of Al, Si, P and S were on average 6 to 7% larger than all-electron PySCF's, by up to 0.6 eV, and some metals' were off by as large a share or more. A small shift whose initial- and final-state parts nearly cancel can be off by a larger one. A member with unlike atoms of an element gives the sort that its note names. Unless the quantity names an element, that atom can be of another element from one member to the next, as the one that binds comes first. Outside metals each face has its own zero, its vacuum level, so a change of binding energy between faces includes that of their potentials, and spectra wouldn't show it as it stands. Members can differ in their site and coverage, and their own records have the known errors."], "members": [{"member": "amorphous SiO₂ with 4.1 OH per nm²", "note": "3d5/2 of Sn in C8H25N4Sn, bonded to 4 N, and to O of the surface; counted from free Sn(NMe2)4's Sn bonded to 4 N; its sort is unchecked against measurements", "r²SCAN": 0.62, "HSE06": 0.67, "PBEsol": 0.52}, {"member": "amorphous InGaZnO₄ with 6.9 OH per nm²", "note": "3d5/2 of Sn in C8H25N4Sn, bonded to 4 N, and to O of the surface; counted from free Sn(NMe2)4's Sn bonded to 4 N; its sort is unchecked against measurements", "r²SCAN": 0.45, "HSE06": 0.54, "PBEsol": 0.3}, {"member": "amorphous HfO₂ with 6.7 OH per nm²", "note": "3d5/2 of Sn in C8H25N4Sn, bonded to 4 N, and to 2 O of the surface; counted from free Sn(NMe2)4's Sn bonded to 4 N; its sort is unchecked against measurements", "r²SCAN": -0.34, "HSE06": -0.28, "PBEsol": -0.47}], "agreement": {"margin": 0.1, "all methods": {"on_each_member's_sign": {"agree": 3, "disagree": 0}, "on_each_pair's_order": {"agree": 3, "disagree": 0}}, "HSE06 against r²SCAN": {"on_each_member's_sign": {"agree": 3, "disagree": 0}, "on_each_pair's_order": {"agree": 3, "disagree": 0}, "mean_difference": 0.0667, "mean_absolute_difference_as_percent_of_the_mean_size": 14.2, "mean_absolute_difference_in_changes_between_members_as_percent_of_their_mean_size": 4.2}, "PBEsol against r²SCAN": {"on_each_member's_sign": {"agree": 3, "disagree": 0}, "on_each_pair's_order": {"agree": 3, "disagree": 0}, "mean_difference": -0.127, "mean_absolute_difference_as_percent_of_the_mean_size": 27.0, "mean_absolute_difference_in_changes_between_members_as_percent_of_their_mean_size": 5.2}}}, {"quantity": "N 1s binding energy from the clean face's vacuum level, in eV", "methods_and_checks": ["Plane-wave PAW DFT in VASP 6.6.1, as the difference of total energies with and without a core hole, corrected on a surface for the hole's periodic images. Each functional takes the same structure, which r²SCAN+rVV10 in our DFT code relaxed, mostly from a learned potential's proposal. Each element's binding energies are tied to one measured line, so the functionals' agreement on their size shows little, and it's their changes between members that test them. The runs have a frozen core, and on our test molecules r²SCAN's 2p shifts of Al, Si, P and S were on average 6 to 7% larger than all-electron PySCF's, by up to 0.6 eV, and some metals' were off by as large a share or more. A small shift whose initial- and final-state parts nearly cancel can be off by a larger one. A member with unlike atoms of an element gives the sort that its note names. Unless the quantity names an element, that atom can be of another element from one member to the next, as the one that binds comes first. Outside metals each face has its own zero, its vacuum level, so a change of binding energy between faces includes that of their potentials, and spectra wouldn't show it as it stands. Members can differ in their site and coverage, and their own records have the known errors."], "members": [{"member": "amorphous SiO₂ with 4.1 OH per nm²", "note": "1s of N in C8H25N4Sn, bonded to 2 C and Sn; the mean of 2 at 403.22 and 1 at 404.37 in r²SCAN; its sort is unchecked against measurements", "r²SCAN": 403.6, "HSE06": 403.68, "PBEsol": 403.73}, {"member": "amorphous InGaZnO₄ with 6.9 OH per nm²", "note": "1s of N in C8H25N4Sn, bonded to 2 C and Sn, and to Ga of the surface; its sort is unchecked against measurements", "r²SCAN": 403.96, "HSE06": 404.1, "PBEsol": 404.05}, {"member": "amorphous HfO₂ with 6.7 OH per nm²", "note": "1s of N in C8H25N4Sn, bonded to 2 C and Sn, and to Hf of the surface; its sort is unchecked against measurements", "r²SCAN": 402.69, "HSE06": 402.81, "PBEsol": 402.79}], "agreement": {"margin": 0.1, "all methods": {"on_each_member's_sign": {"agree": 3, "disagree": 0}, "on_each_pair's_order": {"agree": 3, "disagree": 0}}, "HSE06 against r²SCAN": {"on_each_member's_sign": {"agree": 3, "disagree": 0}, "on_each_pair's_order": {"agree": 3, "disagree": 0}, "mean_difference": 0.113, "mean_absolute_difference_as_percent_of_the_mean_size": 0.0, "mean_absolute_difference_in_changes_between_members_as_percent_of_their_mean_size": 4.7}, "PBEsol against r²SCAN": {"on_each_member's_sign": {"agree": 3, "disagree": 0}, "on_each_pair's_order": {"agree": 3, "disagree": 0}, "mean_difference": 0.107, "mean_absolute_difference_as_percent_of_the_mean_size": 0.0, "mean_absolute_difference_in_changes_between_members_as_percent_of_their_mean_size": 3.1}}}, {"quantity": "shift from free Sn(NMe2)4's N bonded to 2 C and Sn, in eV", "methods_and_checks": ["Plane-wave PAW DFT in VASP 6.6.1, as the difference of total energies with and without a core hole, corrected on a surface for the hole's periodic images. Each functional takes the same structure, which r²SCAN+rVV10 in our DFT code relaxed, mostly from a learned potential's proposal. Each element's binding energies are tied to one measured line, so the functionals' agreement on their size shows little, and it's their changes between members that test them. The runs have a frozen core, and on our test molecules r²SCAN's 2p shifts of Al, Si, P and S were on average 6 to 7% larger than all-electron PySCF's, by up to 0.6 eV, and some metals' were off by as large a share or more. A small shift whose initial- and final-state parts nearly cancel can be off by a larger one. A member with unlike atoms of an element gives the sort that its note names. Unless the quantity names an element, that atom can be of another element from one member to the next, as the one that binds comes first. Outside metals each face has its own zero, its vacuum level, so a change of binding energy between faces includes that of their potentials, and spectra wouldn't show it as it stands. Members can differ in their site and coverage, and their own records have the known errors."], "members": [{"member": "amorphous SiO₂ with 4.1 OH per nm²", "note": "1s of N in C8H25N4Sn, bonded to 2 C and Sn; the mean of 2 at -0.16 and 1 at 1.00 in r²SCAN; counted from free Sn(NMe2)4's N bonded to 2 C and Sn; its sort is unchecked against measurements", "r²SCAN": 0.22, "HSE06": 0.24, "PBEsol": 0.19}, {"member": "amorphous InGaZnO₄ with 6.9 OH per nm²", "note": "1s of N in C8H25N4Sn, bonded to 2 C and Sn, and to Ga of the surface; counted from free Sn(NMe2)4's N bonded to 2 C and Sn; its sort is unchecked against measurements", "r²SCAN": 0.58, "HSE06": 0.65, "PBEsol": 0.5}, {"member": "amorphous HfO₂ with 6.7 OH per nm²", "note": "1s of N in C8H25N4Sn, bonded to 2 C and Sn, and to Hf of the surface; counted from free Sn(NMe2)4's N bonded to 2 C and Sn; its sort is unchecked against measurements", "r²SCAN": -0.69, "HSE06": -0.63, "PBEsol": -0.75}], "agreement": {"margin": 0.1, "all methods": {"on_each_member's_sign": {"agree": 3, "disagree": 0}, "on_each_pair's_order": {"agree": 3, "disagree": 0}}, "HSE06 against r²SCAN": {"on_each_member's_sign": {"agree": 3, "disagree": 0}, "on_each_pair's_order": {"agree": 3, "disagree": 0}, "mean_difference": 0.05, "mean_absolute_difference_as_percent_of_the_mean_size": 10.1, "mean_absolute_difference_in_changes_between_members_as_percent_of_their_mean_size": 3.9}, "PBEsol against r²SCAN": {"on_each_member's_sign": {"agree": 3, "disagree": 0}, "on_each_pair's_order": {"agree": 3, "disagree": 0}, "mean_difference": -0.0567, "mean_absolute_difference_as_percent_of_the_mean_size": 11.4, "mean_absolute_difference_in_changes_between_members_as_percent_of_their_mean_size": 3.9}}}, {"quantity": "C 1s binding energy from the clean face's vacuum level, in eV", "methods_and_checks": ["Plane-wave PAW DFT in VASP 6.6.1, as the difference of total energies with and without a core hole, corrected on a surface for the hole's periodic images. Each functional takes the same structure, which r²SCAN+rVV10 in our DFT code relaxed, mostly from a learned potential's proposal. Each element's binding energies are tied to one measured line, so the functionals' agreement on their size shows little, and it's their changes between members that test them. The runs have a frozen core, and on our test molecules r²SCAN's 2p shifts of Al, Si, P and S were on average 6 to 7% larger than all-electron PySCF's, by up to 0.6 eV, and some metals' were off by as large a share or more. A small shift whose initial- and final-state parts nearly cancel can be off by a larger one. A member with unlike atoms of an element gives the sort that its note names. Unless the quantity names an element, that atom can be of another element from one member to the next, as the one that binds comes first. Outside metals each face has its own zero, its vacuum level, so a change of binding energy between faces includes that of their potentials, and spectra wouldn't show it as it stands. Members can differ in their site and coverage, and their own records have the known errors."], "members": [{"member": "amorphous SiO₂ with 4.1 OH per nm²", "note": "1s of C in C8H25N4Sn, bonded to 3 H and N; its sort is unchecked against measurements", "r²SCAN": 291.23, "HSE06": 291.27, "PBEsol": 291.18}, {"member": "amorphous InGaZnO₄ with 6.9 OH per nm²", "note": "1s of C in C8H25N4Sn, bonded to 3 H and N; its sort is unchecked against measurements", "r²SCAN": 290.77, "HSE06": 290.84, "PBEsol": 290.66}, {"member": "amorphous HfO₂ with 6.7 OH per nm²", "note": "1s of C in C8H25N4Sn, bonded to 3 H and N; its sort is unchecked against measurements", "r²SCAN": 290.39, "HSE06": 290.47, "PBEsol": 290.32}], "agreement": {"margin": 0.1, "all methods": {"on_each_member's_sign": {"agree": 3, "disagree": 0}, "on_each_pair's_order": {"agree": 3, "disagree": 0}}, "HSE06 against r²SCAN": {"on_each_member's_sign": {"agree": 3, "disagree": 0}, "on_each_pair's_order": {"agree": 3, "disagree": 0}, "mean_difference": 0.0633, "mean_absolute_difference_as_percent_of_the_mean_size": 0.0, "mean_absolute_difference_in_changes_between_members_as_percent_of_their_mean_size": 4.8}, "PBEsol against r²SCAN": {"on_each_member's_sign": {"agree": 3, "disagree": 0}, "on_each_pair's_order": {"agree": 3, "disagree": 0}, "mean_difference": -0.0767, "mean_absolute_difference_as_percent_of_the_mean_size": 0.0, "mean_absolute_difference_in_changes_between_members_as_percent_of_their_mean_size": 7.1}}}, {"quantity": "shift from free Sn(NMe2)4's C bonded to 3 H and N, in eV", "methods_and_checks": ["Plane-wave PAW DFT in VASP 6.6.1, as the difference of total energies with and without a core hole, corrected on a surface for the hole's periodic images. Each functional takes the same structure, which r²SCAN+rVV10 in our DFT code relaxed, mostly from a learned potential's proposal. Each element's binding energies are tied to one measured line, so the functionals' agreement on their size shows little, and it's their changes between members that test them. The runs have a frozen core, and on our test molecules r²SCAN's 2p shifts of Al, Si, P and S were on average 6 to 7% larger than all-electron PySCF's, by up to 0.6 eV, and some metals' were off by as large a share or more. A small shift whose initial- and final-state parts nearly cancel can be off by a larger one. A member with unlike atoms of an element gives the sort that its note names. Unless the quantity names an element, that atom can be of another element from one member to the next, as the one that binds comes first. Outside metals each face has its own zero, its vacuum level, so a change of binding energy between faces includes that of their potentials, and spectra wouldn't show it as it stands. Members can differ in their site and coverage, and their own records have the known errors."], "members": [{"member": "amorphous SiO₂ with 4.1 OH per nm²", "note": "1s of C in C8H25N4Sn, bonded to 3 H and N; counted from free Sn(NMe2)4's C bonded to 3 H and N; its sort is unchecked against measurements", "r²SCAN": 0.26, "HSE06": 0.29, "PBEsol": 0.23}, {"member": "amorphous InGaZnO₄ with 6.9 OH per nm²", "note": "1s of C in C8H25N4Sn, bonded to 3 H and N; counted from free Sn(NMe2)4's C bonded to 3 H and N; its sort is unchecked against measurements", "r²SCAN": -0.2, "HSE06": -0.14, "PBEsol": -0.29}, {"member": "amorphous HfO₂ with 6.7 OH per nm²", "note": "1s of C in C8H25N4Sn, bonded to 3 H and N; counted from free Sn(NMe2)4's C bonded to 3 H and N; its sort is unchecked against measurements", "r²SCAN": -0.58, "HSE06": -0.51, "PBEsol": -0.63}], "agreement": {"margin": 0.1, "all methods": {"on_each_member's_sign": {"agree": 3, "disagree": 0}, "on_each_pair's_order": {"agree": 3, "disagree": 0}}, "HSE06 against r²SCAN": {"on_each_member's_sign": {"agree": 3, "disagree": 0}, "on_each_pair's_order": {"agree": 3, "disagree": 0}, "mean_difference": 0.0533, "mean_absolute_difference_as_percent_of_the_mean_size": 15.4, "mean_absolute_difference_in_changes_between_members_as_percent_of_their_mean_size": 4.8}, "PBEsol against r²SCAN": {"on_each_member's_sign": {"agree": 3, "disagree": 0}, "on_each_pair's_order": {"agree": 3, "disagree": 0}, "mean_difference": -0.0567, "mean_absolute_difference_as_percent_of_the_mean_size": 16.3, "mean_absolute_difference_in_changes_between_members_as_percent_of_their_mean_size": 7.1}}}, {"quantity": "shift from the substrate's own line, of a surface atom that the species has changed, in eV", "methods_and_checks": ["Plane-wave PAW DFT in VASP 6.6.1, as the difference of total energies with and without a core hole, corrected on a surface for the hole's periodic images. Each functional takes the same structure, which r²SCAN+rVV10 in our DFT code relaxed, mostly from a learned potential's proposal. Each element's binding energies are tied to one measured line, so the functionals' agreement on their size shows little, and it's their changes between members that test them. The runs have a frozen core, and on our test molecules r²SCAN's 2p shifts of Al, Si, P and S were on average 6 to 7% larger than all-electron PySCF's, by up to 0.6 eV, and some metals' were off by as large a share or more. A small shift whose initial- and final-state parts nearly cancel can be off by a larger one. A member with unlike atoms of an element gives the sort that its note names. Unless the quantity names an element, that atom can be of another element from one member to the next, as the one that binds comes first. Outside metals each face has its own zero, its vacuum level, so a change of binding energy between faces includes that of their potentials, and spectra wouldn't show it as it stands. Members can differ in their site and coverage, and their own records have the known errors."], "members": [{"member": "amorphous SiO₂ with 4.1 OH per nm²", "note": "1s of surface O bonded to Si, and to Sn of the species; its sort is unchecked against measurements", "r²SCAN": -1.83, "HSE06": -1.8, "PBEsol": -1.76}, {"member": "amorphous InGaZnO₄ with 6.9 OH per nm²", "note": "1s of surface O bonded to H and Ga, and to Sn of the species; its sort is unchecked against measurements", "r²SCAN": 2.46, "HSE06": 2.5, "PBEsol": 2.23}, {"member": "amorphous HfO₂ with 6.7 OH per nm²", "note": "4f7/2 of surface Hf bonded to 6 O, and to N of the species; its sort is unchecked against measurements", "r²SCAN": 0.4, "HSE06": 0.45, "PBEsol": 0.34}], "agreement": {"margin": 0.1, "all methods": {"on_each_member's_sign": {"agree": 3, "disagree": 0}, "on_each_pair's_order": {"agree": 3, "disagree": 0}}, "HSE06 against r²SCAN": {"on_each_member's_sign": {"agree": 3, "disagree": 0}, "on_each_pair's_order": {"agree": 3, "disagree": 0}, "mean_difference": 0.04, "mean_absolute_difference_as_percent_of_the_mean_size": 2.6, "mean_absolute_difference_in_changes_between_members_as_percent_of_their_mean_size": 0.5}, "PBEsol against r²SCAN": {"on_each_member's_sign": {"agree": 3, "disagree": 0}, "on_each_pair's_order": {"agree": 3, "disagree": 0}, "mean_difference": -0.0733, "mean_absolute_difference_as_percent_of_the_mean_size": 7.7, "mean_absolute_difference_in_changes_between_members_as_percent_of_their_mean_size": 7.0}}}]}